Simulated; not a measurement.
{"property": "how strain changes a hop's barrier", "host": "crystalline InGaZnO4 with Ga and Zn ordered", "formula": "InGaZnO4", "defect": "an interstitial Ge", "symbol": "Ge_i", "method": "Plane-wave PAW DFT, in a supercell of 168 sites with one k-point away from Γ, Gaussian smearing of 0.01 eV and no symmetry, at 0 K and without vibrations, dispersion or spin–orbit coupling. The starts are the lowest form and the highest saddle of the lowest path for long-range travel that a search with elastic bands had found in r²SCAN, without strain and with an older build. r²SCAN relaxed the atoms to 0.005 eV/Å without strain, and to 0.01 at each strain of the series. The saddle, to twice those forces, came from a minimum-mode search that tested its curvature and order once but not its ends, and was mostly followed by relaxations across that mode and our own Newton steps along it. HSE06 and PBEsol each moved the atoms again, without strain. Each method has its own lattice and elastic constants, and its cutoff's middle is 570 eV in r²SCAN, 510 eV in HSE06 and 510 eV in PBEsol. Each relaxed cell was searched for lower electronic states. A strained one starts from the unstrained structure and magnetic order, so another form may come lower under strain. Dipoles come from the stress less the perfect supercell's, averaged over the defect's own symmetry. Charged formation energies have Kumagai and Oba's correction, with r²SCAN's static permittivity and its slope in the strain. Their dipoles take the band edge's own slope, in place of the program's estimated offset. A barrier is a plain difference of energies.", "known_error": "This kind missed its check against measurements. The main methods missed five measured migration volumes, all small, by 93% of their mean size on average. Only one was in a host with a gap, germanium, where r²SCAN has the right sign but over twice the size. No saddle's anisotropy was checked. A migration volume can depend on the supercell's size, mostly in oxides and Ge. In r²SCAN a larger supercell changed 13 of 77 migration volumes by over 10% and 0.5 Å³, with a median of 19% among those. Ten of them were among the 32 in oxides, and two among the five in Ge.", "definitions": "Strain and stress are positive in tension. The conventional cell's a lies along x and its b in the plane of x and y, and tensors are listed as xx, yy, zz, yz, xz and xy. The elastic dipole is minus the formation energy's slope in the strain, with the atoms' chemical potentials fixed. The relaxation volume is that energy's slope in the pressure, where 1 Å³ is 6.24 meV/GPa. It's the crystal's change of volume at a fixed number of sites. An atom's listed neighbours are only its nearest, and may leave out bonds that are over about a tenth longer. A charged defect's values depend on where its electrons go, and have the Fermi level tied to the valence band's top unless they name the conduction band. Where a strain splits either edge, dipoles and slopes take its mean. The barrier is the saddle's energy over the lowest form's, which needn't lie beside it, and leaves out the defect's formation. The migration dipole is the saddle's less the mean over the lowest form's orientations, and a positive migration volume means that pressure raises the barrier. Under biaxial strain the crystal is a film on the named plane with a free face, and under uniaxial stress a bar along the named direction with free sides, both by linear elasticity.", "notes": ["Another path's top lay within 0.15 eV of this saddle, and could come lower under strain.", "This charge needn't be the stable one at a given Fermi level.", "Without strain, one such path runs only along one line, or any equivalent one, and the search found none as low that spreads further.", "At a biaxial strain of +2% in r²SCAN, the saddle may have changed its form, as an atom moved 0.31 Å."], "host_crystal": {"space_group": "P2/m", "a_b_c_Å": {"r²SCAN": [5.758, 3.296, 8.828], "HSE06": [5.751, 3.292, 8.862], "PBEsol": [5.761, 3.3, 8.824]}, "β_in_r²SCAN_degrees": 103.1, "volume_per_atom_Å3": {"r²SCAN": 11.65, "HSE06": 11.67, "PBEsol": 11.67}, "bulk_modulus_GPa": {"r²SCAN": 176, "HSE06": 171, "PBEsol": 168}, "elastic_constants_in_r²SCAN_GPa": {"C11": 273, "C12": 148, "C13": 137, "C15": 7, "C22": 276, "C23": 134, "C25": -10, "C33": 220, "C35": 2, "C44": 71, "C46": -10, "C55": 70, "C66": 61}, "band_gap_eV": {"r²SCAN": 1.79, "HSE06": 3.03, "PBEsol": 1.14}, "gap_under_pressure_meV_per_GPa": {"r²SCAN": 19.7, "HSE06": 23.1, "PBEsol": 20.7}}, "lowest_form": {"charge": 2, "net_spin_μB": 0, "structure_in_r²SCAN": {"point_group_within_0.1_Å": "m", "in_words": "One Ge lies between the sites, with 4 O at 1.85 to 1.93 Å and 1 In at 2.40 Å. One In lies between the sites, with 4 O at 2.08 to 2.13 Å and 1 Ge at 2.40 Å. A site of In, which in the perfect crystal has 6 neighbours at a mean 2.19 Å, is empty, with 6 O at 2.26 to 2.49 Å from its middle. The host's other largest moves are O by 0.32 Å.", "nearest_atoms_Å": ["In 0.01 0.00 -1.19", "Ge 0.00 0.00 1.21", "O 0.05 0.00 3.06", "O -1.92 0.00 1.21", "O 0.96 -1.67 1.30", "O 0.96 1.67 1.30", "O -0.10 0.00 -3.27", "O 2.13 0.00 -1.23", "O -1.09 1.82 -1.32", "O -1.09 -1.82 -1.32"]}, "Bader_charges_and_volumes_in_r²SCAN": "Ge +1.70 e and 10.0 Å³; In +1.52 e and 13.5 Å³; the perfect host's Ga +1.97 e and 8.1 Å³; the perfect host's In +1.96 e and 11.7 Å³; the perfect host's O -1.32 e and 13.0 Å³; the perfect host's Zn +1.34 e and 9.9 Å³", "elastic_dipole_eV": {"r²SCAN": [21.9, 19.4, 44.6, 0.0, -0.2, 0.0], "HSE06": [21.0, 18.1, 42.6, 0.0, 0.1, 0.0], "PBEsol": [21.1, 18.6, 43.1, 0.0, 0.1, 0.0]}, "relaxation_volume_Å3": {"r²SCAN": 29.1, "HSE06": 29.6, "PBEsol": 28.9}, "relaxation_volume_with_the_Fermi_level_at_the_conduction_band_Å3": {"r²SCAN": 35.5, "HSE06": 37.0, "PBEsol": 35.5}}, "saddle": {"charge": 2, "net_spin_μB": 0, "structure_in_r²SCAN": {"point_group_within_0.1_Å": "1", "in_words": "One Ge lies between the sites, with 3 O at 1.81 to 1.87 Å and 1 Zn at 2.27 Å. One O has 2 Ga at 1.86 to 1.88 Å and 1 Ge at 1.87 Å, and lies 0.69 Å from a site of O, which in the perfect crystal has 4 neighbours at a mean 2.03 Å. The host's other largest moves are In by 0.88 Å, O by 0.55 Å, Ga by 0.51 Å and Zn by 0.47 Å.", "nearest_atoms_Å": ["O -0.61 -0.18 -0.68", "Ge 0.61 0.18 0.68", "O -0.55 1.22 1.60", "O 1.75 -0.28 2.06", "Ga -1.10 1.60 -0.88", "Ga -1.01 -2.01 -0.51", "Zn 2.32 -0.16 -0.78", "In 0.12 -0.26 3.46"]}, "Bader_charges_and_volumes_in_r²SCAN": "Ge +1.54 e and 11.7 Å³; O -1.34 e and 11.8 Å³", "elastic_dipole_eV": {"r²SCAN": [25.6, 20.7, 47.7, -1.4, 3.0, 0.8], "HSE06": [25.3, 19.5, 48.5, -1.3, 3.9, 0.9], "PBEsol": [24.7, 20.3, 42.5, -1.7, 2.4, 0.2]}, "relaxation_volume_Å3": {"r²SCAN": 31.7, "HSE06": 33.8, "PBEsol": 30.0}, "relaxation_volume_with_the_Fermi_level_at_the_conduction_band_Å3": {"r²SCAN": 38.0, "HSE06": 41.2, "PBEsol": 36.6}}, "hop": {"largest_moves_between_its_ends": "Ge by (-0.4, -1.0, 0.1) Å", "barrier_eV": {"r²SCAN": 1.57, "HSE06": 1.62, "PBEsol": 1.59}, "migration_dipole_eV": {"r²SCAN": [3.8, 1.4, 3.2, -1.4, 3.2, 0.8], "HSE06": [4.4, 1.4, 6.0, -1.3, 3.7, 0.9], "PBEsol": [3.7, 1.8, -0.5, -1.7, 2.4, 0.2]}, "migration_volume_Å3": {"r²SCAN": 2.6, "HSE06": 4.2, "PBEsol": 1.2}, "slopes_of_the_barrier": {"meV_per_%_of_biaxial_strain": {"(0 0 1)": {"r²SCAN": -15, "HSE06": 15, "PBEsol": -63}}, "meV_per_%_of_strain_under_uniaxial_stress": {"[1 0 0]": {"r²SCAN": -16, "HSE06": -8, "PBEsol": -29}}}, "classical_rates_with_an_assumed_prefactor_of_1e13_per_s": {"at_400_°C": {"log10_of_hops_per_s": {"r²SCAN": 1.3, "HSE06": 0.9, "PBEsol": 1.1}, "factor_at_1_GPa_of_pressure": {"r²SCAN": 0.75, "HSE06": 0.64, "PBEsol": 0.88}, "range_of_the_methods_in_decades": 0.4}}}, "agreement_of_the_methods": "Each of the defect's volumes and slopes has 3 methods. Of the 7 that aren't close to zero, they differ on the sign of 1 (the biaxial slope for the barrier on (0 0 1)), and their range is a median 11% of the largest size.", "series_in_r²SCAN": {"hydrostatic_pressure": {"volume_change_%": [-1.5, 0.0, 1.5], "pressure_GPa": [2.74, 0.0, -2.53], "lowest_form": {"mean_distance_from_Ge_to_its_4_nearest_O_Å": [1.903, 1.907, 1.911]}, "saddle": {"mean_distance_from_Ge_to_its_3_nearest_O_Å": [1.84, 1.842, 1.847]}, "barrier_eV": [1.6, 1.569, 1.517]}, "biaxial_strain_on_(0 0 1)": {"strain_%": [-2.0, -1.0, 0.0, 1.0, 2.0], "stress_GPa": [-5.51, -2.65, 0.0, 2.46, 4.73], "volume_change_per_unit_strain": 0.77, "lowest_form": {"mean_distance_from_Ge_to_its_4_nearest_O_Å": [1.896, 1.902, 1.907, 1.913, 1.919]}, "saddle": {"mean_distance_from_Ge_to_its_3_nearest_O_Å": [1.842, 1.84, 1.842, 1.847, 1.851]}, "barrier_eV": [1.552, 1.57, 1.569, 1.511, 1.434]}, "uniaxial_stress_along_[1 0 0]": {"strain_%": [-1.0, 0.0, 1.0], "stress_GPa": [-1.65, 0.0, 1.64], "volume_change_per_unit_strain": 0.25, "lowest_form": {"mean_distance_from_Ge_to_its_4_nearest_O_Å": [1.905, 1.907, 1.909]}, "saddle": {"mean_distance_from_Ge_to_its_3_nearest_O_Å": [1.839, 1.842, 1.845]}, "barrier_eV": [1.58, 1.569, 1.544]}}, "run_times": ["r²SCAN relaxation and search for lower states of the perfect supercell, in the DFT code (168 atoms): 88 s on 16 vCPUs (AMD EPYC).", "r²SCAN relaxation and search for lower states, in the DFT code (169 atoms): 81 s on 16 vCPUs (AMD EPYC).", "r²SCAN relaxations and searches for lower states under strain of the perfect supercell, in the DFT code, 3 runs (168 atoms): 141 to 273 s each on 16 vCPUs (AMD EPYC).", "r²SCAN relaxations and searches for lower states under strain, in the DFT code (169 atoms): 619 s on 16 vCPUs (AMD EPYC).", "r²SCAN saddle search and search for lower states, in the DFT code (169 atoms): 385 s on 16 vCPUs (AMD EPYC).", "r²SCAN saddle searches and searches for lower states under strain, in the DFT code (169 atoms): 1,073 s on 16 vCPUs (AMD EPYC).", "HSE06 relaxation and search for lower states of the perfect supercell, in the DFT code (168 atoms): 39 s on one H100.", "HSE06 relaxation and search for lower states, in the DFT code (169 atoms): 36 s on one H200.", "HSE06 saddle search and search for lower states, in the DFT code (169 atoms): 35 s on one H200.", "PBEsol relaxation and search for lower states of the perfect supercell, in the DFT code (168 atoms): 95 s on 8 vCPUs (AMD EPYC).", "PBEsol relaxation and search for lower states, in the DFT code (169 atoms): 92 s on 8 vCPUs (AMD EPYC).", "PBEsol saddle search and search for lower states, in the DFT code (169 atoms): 180 s on 8 vCPUs (AMD EPYC)."]}